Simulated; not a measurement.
{"material": "amorphous Ti₆₉N₃₁", "family": "amorphous metals", "design": {"base": "Ti", "second": "N", "second_percent": 31, "third": null, "third_percent": 0, "fourth": null, "fourth_percent": 0}, "nominal_atomic_percent": {"N": 31.0, "Ti": 69.0}, "method": "One cell of this glass, which learned potentials quenched from the melt and DFT then relaxed. One cell's values scatter about the glass's. Where there is nitrogen, springs keep its atoms from pairing while a cell is hot, so a real melt might lose that nitrogen as gas. So fast a quench leaves more disorder than a real glass has, and the composition may really crystallise or unmix. VASP then calculated the cells in r²SCAN at one k-point, without spin. A cell counts as relaxed if no force is over 0.15 eV/Å. For the moduli, our DFT code relaxed the atoms of this cell further, to a tolerance of 0.01 eV/Å, in r²SCAN at one k-point, at VASP's volume and with spin treated as in VASP. Atoms moved by up to 0.23 Å, so the moduli are of a slightly different structure from the other values'. Our DFT code then relaxed the atoms again under each of six strains, at ±1%. A cell gives no moduli if an atom then moves by over 0.15 Å. One k-point is coarse for a metal, so a finer mesh could move the moduli either way. The moduli are Voigt's averages, an upper bound. Neighbours are counted within the mean of their solid-angle shells (but within 0.4 Å of the sum of their covalent radii for a pair with N), and their means are over the atoms. The mean bond length averages each kind of bond's median. The formation energy is from the elements' crystals and molecules, whose runs had their own cutoff and k-meshes, with no correction.", "check_against_measurements": {"summary": "Against measurements on amorphous metals, this method's mean error, and its root-mean-square error in a change, were: density 3% high and 9% (31 cases); Young's modulus 9% low and 17% (58 cases, and 2 with no value). Over amorphous materials of all sorts, they were 1% high and 2% for 50 bond lengths, and 1% high and 13% for 53 coordination numbers. No formation energy or thermal conductivity was compared. Magnetisations were compared almost only for alloys rich in Fe, Co and Ni. The spins start parallel, so a dilute alloy can keep a moment here and really be no ferromagnet, as Co₄₅Y₅₅ did, with 0.12 T. Moduli for which DFT relaxed the atoms under strain, as here, weren't compared with measurements. In those that were, a learned potential proposed how the atoms shift, which relaxes them less fully, and so gives stiffer values. So this record's method is probably further below measured moduli, on average, than that comparison shows.", "properties": {"density": {"bar": "missed, with an error in a change of 9%, against a bar of 5.5% and 80% for predicting no change", "least_change_taken_as_resolved": "10%"}, "Young's modulus": {"bar": "unchecked", "least_change_taken_as_resolved": "22%"}}}, "atoms_in_the_cell": {"N": 30, "Ti": 67}, "density_g_per_cm3": 4.786, "youngs_modulus_gpa": 178.523, "mean_coordination": 10.763, "mean_bond_length_angstrom": 2.644, "formation_energy_ev_per_atom": -1.053, "bulk_modulus_gpa": 153.473, "shear_modulus_gpa": 68.34, "failures": [], "structure_from_the_learned_potential": {"cubic_cell_side_angstrom": 10.817, "positions_angstrom": {"N": [[4.875, 2.939, 3.256], [5.259, 0.991, 5.102], [5.284, 4.91, 8.613], [7.126, 4.286, 3.901], [1.662, 3.833, 9.574], [2.923, 0.767, 6.522], [0.494, 9.914, 7.104], [6.086, 1.341, 10.328], [3.436, 4.112, 0.751], [5.238, 8.456, 1.113], [4.16, 2.462, 8.455], [6.347, 6.254, 5.219], [3.03, 9.592, 10.264], [10.133, 1.24, 10.518], [8.453, 2.847, 1.669], [1.387, 2.623, 2.269], [0.617, 7.136, 8.425], [7.289, 9.366, 7.188], [9.298, 6.86, 5.204], [8.683, 3.029, 5.612], [4.815, 10.375, 8.475], [2.534, 7.131, 1.091], [3.663, 10.013, 3.167], [7.195, 9.282, 10.195], [10.511, 6.056, 1.258], [1.869, 0.997, 9.309], [5.471, 8.885, 5.192], [0.152, 8.704, 10.682], [8.164, 6.305, 10.294], [2.358, 6.947, 5.003]], "Ti": [[6.788, 10.532, 5.369], [8.162, 2.193, 7.39], [3.579, 2.266, 5.043], [10.479, 3.527, 6.578], [6.334, 5.435, 10.242], [4.896, 2.506, 0.755], [2.667, 10.163, 8.138], [1.971, 2.511, 0.282], [6.829, 6.198, 3.158], [10.647, 0.869, 8.593], [0.622, 7.847, 1.651], [7.184, 7.738, 0.765], [9.013, 3.582, 3.545], [3.114, 3.669, 2.618], [9.873, 6.61, 7.182], [2.034, 7.8, 9.918], [6.645, 2.525, 4.947], [8.141, 2.021, 10.62], [0.907, 2.654, 4.216], [8.242, 9.245, 3.017], [4.521, 6.304, 1.076], [1.195, 10.495, 10.76], [4.939, 8.816, 9.941], [7.459, 7.882, 5.576], [9.169, 10.054, 0.025], [9.064, 10.17, 6.986], [0.38, 6.075, 4.911], [6.076, 2.917, 8.996], [8.954, 4.769, 0.833], [5.137, 4.682, 4.435], [10.283, 8.713, 5.268], [0.469, 4.642, 2.488], [10.682, 10.329, 3.077], [6.851, 10.76, 8.814], [6.6, 3.549, 2.189], [6.306, 10.548, 0.749], [1.417, 5.324, 8.271], [3.706, 4.102, 9.628], [2.497, 4.872, 5.565], [4.417, 7.135, 5.378], [8.15, 5.082, 5.501], [5.33, 8.917, 7.221], [6.378, 5.863, 7.229], [8.539, 4.844, 8.789], [4.082, 6.594, 8.321], [1.747, 7.873, 6.77], [9.293, 1.183, 4.915], [4.867, 1.12, 7.138], [7.759, 7.929, 8.758], [2.247, 2.34, 7.838], [3.938, 0.796, 9.878], [5.014, 0.91, 3.061], [3.925, 10.248, 5.186], [1.174, 0.23, 5.678], [10.67, 8.939, 8.647], [10.54, 3.359, 9.609], [10.369, 1.953, 1.579], [9.371, 6.752, 3.092], [5.408, 8.789, 3.132], [3.324, 9.05, 1.378], [2.766, 6.385, 3.081], [7.878, 1.025, 2.563], [10.139, 6.827, 10.184], [2.222, 0.694, 2.684], [2.067, 8.777, 4.0], [1.71, 5.377, 0.39], [4.474, 3.951, 6.997]]}}, "structure_relaxed_by_dft": {"cubic_cell_side_angstrom": 10.796, "positions_angstrom": {"N": [[4.859, 2.937, 3.343], [5.239, 0.975, 5.115], [5.241, 4.921, 8.583], [7.115, 4.263, 3.912], [1.675, 3.808, 9.553], [2.905, 0.774, 6.501], [0.522, 9.909, 7.105], [6.081, 1.344, 10.298], [3.445, 4.112, 0.756], [5.252, 8.422, 1.159], [4.166, 2.463, 8.446], [6.37, 6.251, 5.169], [3.023, 9.582, 10.271], [10.194, 1.295, 10.502], [8.408, 2.814, 1.645], [1.367, 2.652, 2.244], [0.617, 7.122, 8.407], [7.259, 9.327, 7.209], [9.249, 6.883, 5.13], [8.685, 2.997, 5.592], [4.778, 10.335, 8.458], [2.513, 7.121, 1.073], [3.693, 10.026, 3.169], [7.176, 9.229, 10.216], [10.469, 6.037, 1.234], [1.891, 0.965, 9.284], [5.494, 8.857, 5.19], [0.185, 8.667, 10.663], [8.151, 6.273, 10.294], [2.341, 6.945, 4.979]], "Ti": [[6.798, 10.517, 5.384], [8.118, 2.198, 7.371], [3.544, 2.263, 5.036], [10.457, 3.498, 6.528], [6.314, 5.447, 10.175], [4.873, 2.518, 0.73], [2.596, 10.162, 8.072], [1.912, 2.446, 0.242], [6.826, 6.135, 3.132], [10.632, 0.87, 8.615], [0.631, 7.822, 1.637], [7.18, 7.691, 0.812], [8.966, 3.551, 3.515], [3.1, 3.675, 2.63], [9.871, 6.611, 7.135], [2.088, 7.785, 9.901], [6.568, 2.545, 5.001], [8.177, 1.986, 10.562], [0.909, 2.652, 4.181], [8.284, 9.324, 3.044], [4.477, 6.262, 1.081], [1.183, 10.462, 10.754], [4.951, 8.786, 9.959], [7.452, 7.882, 5.554], [9.137, 9.949, 0.041], [9.03, 10.151, 6.978], [0.343, 6.109, 4.871], [6.115, 2.925, 8.992], [8.906, 4.739, 0.82], [5.145, 4.677, 4.46], [10.246, 8.716, 5.254], [0.402, 4.659, 2.527], [10.697, 10.351, 3.097], [6.85, 10.732, 8.837], [6.566, 3.509, 2.193], [6.312, 10.565, 0.746], [1.425, 5.321, 8.271], [3.689, 4.098, 9.596], [2.467, 4.899, 5.6], [4.416, 7.124, 5.357], [8.195, 5.067, 5.462], [5.281, 8.865, 7.25], [6.389, 5.809, 7.174], [8.53, 4.878, 8.73], [4.047, 6.568, 8.28], [1.76, 7.8, 6.76], [9.265, 1.159, 4.895], [4.827, 1.101, 7.154], [7.72, 7.888, 8.772], [2.237, 2.357, 7.826], [3.958, 0.772, 9.873], [4.992, 0.942, 3.088], [3.924, 10.201, 5.195], [1.15, 0.272, 5.665], [10.672, 8.915, 8.628], [10.518, 3.416, 9.558], [10.358, 1.957, 1.597], [9.335, 6.803, 2.999], [5.45, 8.81, 3.139], [3.348, 9.04, 1.391], [2.714, 6.39, 3.048], [7.814, 1.021, 2.522], [10.11, 6.807, 10.147], [2.244, 0.696, 2.675], [2.088, 8.764, 3.99], [1.71, 5.346, 0.396], [4.494, 3.93, 6.947]]}}, "run_times": ["tight r²SCAN relaxation in our DFT code, 3 runs (97 to 103 atoms): 42 to 50 s each on 16 vCPUs (AMD EPYC, Intel Xeon).", "r²SCAN relaxations in our DFT code at a strain of each sign, 13 runs (97 to 103 atoms): 50 to 122 s each on 16 vCPUs (AMD EPYC)."]}